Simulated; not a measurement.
{"formula": "MgAlF5", "space_group": "Immm", "property": "spin–orbit splittings at the band edges", "method": {"name": "r²SCAN with spin–orbit coupling", "program": "dft", "known_error": "In our tests on 11 semiconductors with no atom heavier than tellurium, r²SCAN's split-off energies were typically 5% under the measured ones (in Carrier and Wei, arXiv:cond-mat/0403409), while its gaps are usually too narrow, and its spin splittings have had only one test against measurement (Sakano et al., arXiv:1205.3005)."}, "notes": ["The bands, and so the gap, were made self-consistent with spin–orbit coupling, with no atom moved.", "The crystal has an inversion, which with time reversal keeps every level twofold, so no band's spins are split.", "The remaining notes are on the crystal's structure and ground state.", "The gap of a halide in r²SCAN is typically 25 to 35% too narrow, by our tests."], "caution": "The crystal's structure or ground state is in some doubt; see the notes after the results.", "structure": {"cell": {"a": 3.515, "b": 6.126, "c": 7.347}, "sites": [["Mg", "2a", 0, 0, 0], ["Al", "2c", 0.5, 0.5, 0], ["F", "2d", 0.5, 0, 0.5], ["F", "4h", 0, 0.2979, 0.5], ["F", "4i", 0, 0, 0.2575]], "relaxed_in": "r²SCAN", "starting_structure": "a calculated one, made by putting other elements into a structure from the Materials Project or the Crystallography Open Database and relaxing it with the learned potential PET-OMat"}, "values": {"r²SCAN_gap_without_the_coupling_eV": 7.92, "r²SCAN_gap_with_the_coupling_eV": 7.92, "valence_top_at": "Γ", "conduction_bottom_at": "Γ", "valence_spin_splitting_meV": 0, "valence_spin_splitting_coefficient_α_eV_Å": 0, "conduction_spin_splitting_meV": 0, "conduction_spin_splitting_coefficient_α_eV_Å": 0}, "ground_state": {"method": "r²SCAN", "program": "dft", "energy_above_hull_meV_per_atom": 46, "magnetic_order": "none"}, "notes_on_the_results": {"notes": ["Without the coupling, neither edge is a threefold level that lies clear of the other bands, so no split-off energy is given.", "The remaining notes are on the crystal's structure and ground state.", "Another structure of this formula, one built by analogy in space group C2/c, lies 9 meV per atom below the crystal."]}, "run_times": {"this_property": ["r²SCAN+SOC single point with band energies (7 atoms, 144 k-points, with a search for the band edges over many further k-points): 7 s on 16 vCPUs (AMD EPYC)."]}}